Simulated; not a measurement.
{"formula": "LaPd4Se2", "space_group": "P4_2/mnm", "property": "plasma frequency and Fermi velocity", "method": {"name": "r²SCAN", "program": "The DFT code and BoltzTraP2 26.3.1", "known_error": "In our tests on 28 metals, its plasma frequencies missed the measured ones by 13% in the median and were mostly too high, most of all in the magnets Fe and FeSn, at 1.7 and 2.6 times the measured."}, "notes": ["BoltzTraP2 interpolated the bands from 216 irreducible k-points. The sums over the Fermi surface are at 300 K, without spin–orbit coupling. The plasma frequency is Drude's, unscreened. All electrons are taken to have one mean free path λ, which isn't calculated. Correlations that make electrons heavier are left out."], "values": {"plasma_frequency_eV": 2.52, "rms_fermi_velocity_1e5_m_per_s": 2.95, "resistivity_times_mean_free_path_1e-16_ohm_m2": 24.6, "lowest_plasma_frequency_eV": 1.76, "highest_plasma_frequency_eV": 3.58, "resistivity_times_mean_free_path_along_best_axis_1e-16_ohm_m2": 13.3, "resistivity_times_mean_free_path_along_worst_axis_1e-16_ohm_m2": 42.9}, "structure": {"cell": {"a": 7.821, "c": 4.185}, "sites": [["La", "2a", 0, 0, 0], ["Pd", "8i", 0.1503, 0.5995, 0], ["Se", "4f", 0.2838, 0.2838, 0]], "relaxed_in": "r²SCAN", "starting_structure": "a calculated one from the Alexandria database"}, "ground_state": {"method": "r²SCAN", "program": "dft", "energy_above_hull_meV_per_atom": 71, "magnetic_order": "none"}, "notes_on_the_results": {"notes": ["The plasma frequency is 1.76 eV in the ab plane and 3.58 along c, with a root mean square of 2.52. On their own k-mesh, these sums have 0.51 states per eV and atom at the Fermi level.", "The resistivity times λ is 42.9 × 10⁻¹⁶ Ω m² in the ab plane and 13.3 along c, with a harmonic mean of 24.6."]}, "run_times": {"this_property": ["r²SCAN single point with band energies, 5 runs (14 atoms, 180 k-points): from 9 s (bands at 42 k-points) to 40 s (bands at 320 k-points) on 16 vCPUs, summing to 1.8 min.", "BoltzTraP2, band interpolation and Boltzmann transport, 3 runs (14 atoms): from 3 s (6 bands, 90 irreducible k-points) to 4 s (6 bands, 42 irreducible k-points) on 4 vCPUs (AMD EPYC), summing to 10 s.", "Together these used 29 vCPU-minutes."]}}